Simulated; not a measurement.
{"formula": "Rb3Ge2TaO8", "space_group": "P-3m1", "property": "effective masses", "method": {"name": "r²SCAN without spin–orbit coupling or phonons, as the bare bands' conductivity masses, averaged over each edge's carriers at 300 K", "program": "The DFT code and BoltzTraP2 26.3.1", "known_error": "We have no test on bands as narrow as its holes', whose masses depend strongly on the functional, and whose real carriers often hop as small polarons, while in our tests the electrons' masses of 12 semiconductors were 8% off HSE06's."}, "notes": ["A carrier's mass is the harmonic mean over directions.", "The distance to the next band is the least at one k-point, among the states within 0.1 eV of the edge.", "Spin–orbit coupling on its heavy atoms can change the masses markedly.", "Values are capped at 50 mₑ. A heavier mass is only rough, and the interpolation's noise can make it far too light.", "The remaining notes are on the crystal's structure and ground state.", "In a wide-gap oxide of Ti, V, Nb, Ta, Mo or W, the gap in r²SCAN is typically 0 to 15% below the measured edge of absorption, by our tests."], "structure": {"cell": {"a": 5.645, "c": 8.358}, "sites": [["Rb", "1a", 0, 0, 0], ["Rb", "2d", "1/3", "2/3", 0.2324], ["Ge", "2d", "1/3", "2/3", 0.7117], ["Ta", "1b", 0, 0, 0.5], ["O", "2d", "1/3", "2/3", 0.9144], ["O", "6i", 0.1642, 0.8358, 0.6373]], "relaxed_in": "r²SCAN", "starting_structure": "a calculated one from the Alexandria database"}, "values": {"electron_mass_mₑ": 0.88, "electron_masses_by_direction_mₑ": {"in the ab plane": 0.59, "along c": "over 50"}, "electron_density_of_states_mass_mₑ": 1.7, "effective_density_of_conduction_states_at_300_K_per_cm3": 5.6e+19, "conduction_bottom_at": "Γ", "distance_to_the_next_conduction_band_eV": 0.51, "hole_mass_mₑ": 4.0, "hole_masses_by_direction_mₑ": {"in the ab plane": 4.7, "along c": 3.0}, "hole_density_of_states_mass_mₑ": 4.8, "effective_density_of_valence_states_at_300_K_per_cm3": 2.6e+20, "valence_top_at": "K", "distance_to_the_next_valence_band_eV": 0.09}, "ground_state": {"method": "r²SCAN", "program": "dft", "energy_above_hull_meV_per_atom": 30, "magnetic_order": "none"}, "notes_on_the_results": {"notes": ["Electrons, whose edge lies at Γ: 0.59 mₑ in the ab plane and 150 along c, with a harmonic mean of 0.88. Their density-of-states mass, with all bands and valleys, is 1.71 mₑ. At the edge's own wavevector, the next band lies 0.61 eV higher. Among the states within 0.1 eV of the edge, that vertical distance falls to about 0.51 eV."]}, "run_times": {"this_property": ["r²SCAN single point with band energies (14 atoms, 48 k-points, bands at 38 k-points): 15 s on 4 vCPUs (Intel Xeon).", "r²SCAN single point with band energies, 4 runs (14 atoms, 48 k-points): from 10 s (bands at 164 k-points) to 13 s (bands at 320 k-points) on 16 vCPUs (Intel Xeon), summing to 47 s.", "BoltzTraP2, band interpolation and Boltzmann transport (14 atoms, 5 bands, 389 irreducible k-points): 5 s on 4 vCPUs (Intel Xeon).", "Together these used 14 vCPU-minutes."]}}